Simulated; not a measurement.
{"formula": "In2O3", "space_group": "Ia-3", "property": "point defect", "of": {"defect": "Si on O's site"}, "method": {"name": "HSE06 supercell at one k-point, with the atoms relaxed from where r²SCAN left them after a search in PBEsol, and corrected for its size, with r²SCAN's changes of energy in a larger supercell of 160 atoms", "program": "VASP 6.6.1, with our DFT code for the band gap and the permittivities, and pydefect 0.10.1 for the correction", "known_error": "This sort of defect wasn't checked systematically, but donors' levels deeper than 0.1 eV were 0.3 eV from measured ones on average, and anion vacancies' 0.5 eV; those tests had no larger supercell and no relaxation in the hybrid. This method failed a later check on impurities of many sorts, though it would have passed without the cases in Ge. It missed 11 of 52 measured levels, and we allowed at most a fifth. With each missed one put at a band edge, it was off by 17% of the gap on average, and a guess of mid-gap by 24%. That leaves out 54 more, which it hadn't settled or hadn't been run for. Of the 33 in hosts other than Ge it missed 2, and was off by 9%, against that guess's 24%."}, "notes": ["The remaining notes are on the crystal's structure and ground state.", "The gap of an oxide of Zn, Cd, In or tetravalent Sn in r²SCAN is often half the real one."], "caution": "Some of these results are doubtful; see the notes after them.", "structure": {"cell": {"a": 10.158}, "sites": [["In", "8a", 0, 0, 0], ["In", "24d", 0.2839, 0, 0.25], ["O", "48e", 0.0954, 0.1402, 0.6321]], "relaxed_in": "r²SCAN", "starting_structure": "a measured one from the Crystallography Open Database"}, "values": {"host_band_gap_eV": 2.6, "stable_charges": null, "transition_levels": [{"charges": "+4/+3", "above_valence_band_eV": null, "below_conduction_band_eV": null}, {"charges": "+3/+2", "above_valence_band_eV": null, "below_conduction_band_eV": null}, {"charges": "+2/+1", "above_valence_band_eV": null, "below_conduction_band_eV": null}, {"charges": "+1/0", "above_valence_band_eV": null, "below_conduction_band_eV": null}]}, "ground_state": {"method": "r²SCAN", "program": "our DFT code", "energy_above_hull_meV_per_atom": 0, "magnetic_order": "none"}, "notes_on_the_results": {"notes": ["Charges from +4 to −2 were calculated, in a supercell of 80 atoms whose images lie 10.2 Å apart. There, at one mean-value k-point, away from Γ, VASP relaxed 60 defect structures with PBEsol, and then, with r²SCAN, the best at each charge that the defect held. A relaxation stops, often at its first step in the second functional, once it is predicted to gain under 4 meV more in the first or 8 meV in the second, and that gain is counted. One that runs out of steps may have up to 50 meV left. The size correction (after Kumagai and Oba) uses a static permittivity of 10.5.", "VASP then relaxed the perfect cell and four of the defect's structures in HSE06, on the same lattice. The perfect cell's atoms hardly moved. The valence-band top is the perfect cell's highest level, moved by r²SCAN's step from its k-point to the true top, and the gap of 2.6 eV is HSE06's by our DFT code.", "With r²SCAN, VASP also relaxed the states that are stable or nearly so in a larger supercell, of 160 atoms whose images lie 14.4 Å apart, and corrected them likewise. That changed their energies by +0.15 eV at +4. HSE06 wasn't run in that cell, and its energies at those charges are given the same changes.", "As the Fermi level rises through the gap, the defect's charge seems to go from +4 to +3, then +2, then +1, then 0. (+4/+3) isn't settled: at a charge of +3, no state was found that holds its electron, but with a calculated band mass of 0.21 free-electron masses that would be bound too tightly for a hydrogen-like model. (+3/+2) isn't settled: at a charge of +3, no state was found that holds its electron, but with a calculated band mass of 0.21 free-electron masses that would be bound too tightly for a hydrogen-like model. (+2/+1) isn't settled: at a charge of +2, a further electron may well be held like the one before it, but this method can't show by how much. (+1/0) isn't settled: at a charge of +1, a further electron may well be held like the one before it, but this method can't show by how much. It isn't known whether the defect can turn negative.", "Counting from the valence-band top, the study from r²SCAN's energies, in the same gap, has (+4/+3) not settled; (+3/+2) not settled; (+2/+1) not settled; (+1/0) not settled. Not all of that study's levels are settled.", "At a charge of +4, it has 4 O at 1.62 to 1.65 Å, where O had 4 In at 2.14 to 2.22 Å (of which 4 In are now 2.83 to 4.78 Å away), and lies 2.7 Å off the site.", "In HSE06 some of the charge is in a band at a charge of +3, so that state is left out.", "The defect's own relaxation in HSE06 gained 0.02 eV at +4, 0.02 eV at +1 and 0.03 eV at −2.", "These further numbers aren't settled. A state at a charge of +3 isn't counted, since some of the charge is in a band. If it is counted, then by HSE06's own states, at +4, +3, +1 and −2, (+4/+3) lies 0.17 eV below the conduction-band bottom. The energy of so spread an electron depends on the cell. At its one k-point, the perfect crystal's lowest empty level lies 0.94 eV above the conduction-band bottom, and the electron gains up to 0.12 eV by exchange with itself.", "No charge more positive than +4 was calculated, though it may reach one, so a level may be missing. At a charge of +4 it has moved so far that it is really an interstitial beside a vacancy. Only the nearest neighbours are listed, so longer bonds may be left out.", "HSE06 often makes so wide a gap too narrow, by a few tenths of an eV or, in the widest, by over 2 eV, so levels may lie further from one edge or both than is given, and one just inside the true gap may be missed.", "This defect has settled charges or levels only in r²SCAN, so no other functional confirms them. The defect wasn't calculated in DD-RSH-CAM."]}, "run_times": {"this_property": ["Our DFT code, r²SCAN single point (40 atoms, 3×3×3 k-mesh): 7 s on 4 vCPUs (AMD EPYC).", "Our DFT code, HSE06 single point with band energies (40 atoms, 3×3×3 k-mesh, bands at 4 k-points): 1.7 min on 32 vCPUs (AMD EPYC).", "Our DFT code, r²SCAN single point with band energies (40 atoms, 32 k-points, bands at 4 k-points): 18 s on 4 vCPUs (AMD EPYC).", "Our DFT code, r²SCAN DFPT Γ-point phonons, permittivity and Born charges with their ground state (40 atoms, 3×3×3 k-mesh, further k-points of its own for the field's response): 2.6 min on 16 vCPUs (AMD EPYC).", "pydefect, finite-size charge corrections, 55 runs: 2 to 4 s each on 4 vCPUs, summing to 2.2 min.", "Its runs, timed or not, include those on the perfect crystal, and the semilocal search for the defect's structures."]}}